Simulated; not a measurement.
{"property": "capture of carriers at a defect's level", "host": "monoclinic HfO₂", "formula": "HfO2", "space_group": "P2_1/c", "defect": "an interstitial O next to an interstitial O", "symbol": "O_i–O_i", "level": "(+1/0)", "method": "Every value is calculated by DFT, and not measured, in our plane-wave PAW DFT code. Each is under its method's name: the screened hybrid HSE06; DD-r²SCAN, which is r²SCAN with a share of 1/ε∞ = 0.22 of unscreened exact exchange; the middle-range hybrid HISS; or plain r²SCAN, whose gap is too narrow. The cell has 144 sites, on r²SCAN's lattice, with one mean-value k-point and smooth cutoffs centred on 510 eV (HSE06 and HISS) and 540 eV (DD-r²SCAN and r²SCAN). Each charge's start came from a search of many sites, shapes and spins in r²SCAN and HSE06, on an earlier build. HSE06 relaxed those starts. To find two states that a downhill path joins, one charge's structure is then given the other charge and relaxed. Each method relaxed both states at those spins, and followed each along the line through the minima, with closed shells kept unpolarised. Lower electronic states were searched for at both minima's structures, and not at the other points. The points take a looser SCF tolerance than the default, which moved a test's energy by under 0.2 meV. Where the carrier leaves its orbital on the defect, the difference of the two curves is extended as a straight line. Levels have Kumagai and Oba's correction (Phys. Rev. B 89, 195205), and count from that method's own band edges. The ions beyond the cell are added, as a second vibration that a point charge displaces, to the relaxation energies, Huang–Rhys factors, light, barriers and cross-sections. Cross-sections follow Alkauskas, Yan and Van de Walle (Phys. Rev. B 90, 075202), on each method's anharmonic curves. All take HSE06's electron–phonon coupling with the bands within 26 meV of the edge, uncorrected for the cell's charge, and a point charge's Sommerfeld factor at HSE06's harmonic mean mass. That analysis is by our own code. There is no spin–orbit coupling, dispersion term, vibrational entropy or narrowing of the gap by vibrations.", "lab_check": {"result": "This kind missed most of the marks that were set before it was compared with measurements. Only its levels passed. The figures are HSE06's, mostly for Si, Ge and GaN, and no gate oxide or silicon nitride was checked.", "levels": "Passed in HSE06 and DD-r²SCAN, and missed in the other two. 55 of 57 were found, and missed by 0.13 eV on average (10% of the gap), and by up to 0.67. DD-r²SCAN's missed by 0.13, HISS's by 0.18 and r²SCAN's by 0.28. Differences within a host missed by 0.14 eV, which is 90% of their mean size, though those over 0.2 eV had the right sign in 93% of pairs. The only three in oxides (Ga₂O₃ and ZnO) were all about 0.4 eV too shallow (34 to 71% of their depth). HSE06's gaps of GaN and AlN are 8% too narrow, and the other hybrids' 5 to 16% too wide. Oxides' gaps may be further off.", "relaxation_energies": "Missed. 20 were too large by 0.17 eV on average (53% of the measured mean), as an offset and not a factor, and the other hybrids' were larger still. In GaN about 0.07 eV of that comes from how the measured ones are defined. Changes within a host were good to 28%, and those over 0.1 eV had the right sign in 96% of pairs. Ten phonon energies were 37% too low, largely as they leave out the ions beyond the cell.", "light": "Missed. All 16 energies were too low, by 0.45 eV on average (17%; DD-r²SCAN's missed by 12% and HISS's by 11%) and by up to 1.3 in ZnO, though changes over 0.2 eV within a host all had the right sign. Ten widths in GaN were within 11% on average, but their order was unreliable.", "cross_sections": "Missed badly. 30 of 44 got a value. The 16 that release under three times their relaxation energy were off by a median factor of 10, and by up to 10⁵. The other 14 were off by a median factor of about 6,000, and by up to 10¹⁰ or more, nearly all too low, as were all 7 at attractive centres.", "barriers": "Missed. The cross-sections' own had a value for only 11, which missed by 0.02 eV on average, or as much as their size. Of the 16 classical barriers on the curves, 8 were under 0.1 eV, and the rest were 0.12 to 2.3 eV. So a high barrier or a small cross-section here doesn't show that the real capture is slow."}, "known_error": "A random sample, of 69 levels of 25 defects, was repeated in HSE06 in a cell about twice as large, at one k-point. In gaps over 2 eV the levels moved by 0.3% of the gap on average, the relaxation energies by 1.5% of their mean and the barriers by 5% of theirs. In narrower gaps those were 1.3%, 7% and 27%, the last mostly in a few cases. Cross-sections typically moved under twofold, but at worst by over 10⁵ (in Ge). By the later, fuller set of those repeats, about one in nine distances between the minima, and one in seven Huang–Rhys factors, moved by 10% or more. Searching 26 crossings in all coordinates changed their barriers by about 20% of their mean, and lowered 5 by over 0.1 eV. In a small cell, VASP's HSE06 repeated 172 sums of the two relaxation energies to 0.3% of their mean in the wider gaps, and to 0.5% in the narrower. In one more it ended in another electronic state, and was 55% higher. A barrier that rests on an extended curve is rough. Searching 61 defects again, with three times the random moves, found a lower state at 7 of their 183 stable charges (4%).", "definitions": "Q is the mass-weighted distance along the straight line from the higher charge's minimum (x = 0) to the lower's (x = 1). A charge's relaxation energy is its energy at the other's structure above its own minimum. Its phonon energy is from the cell's curvature along Q about that minimum, and its Huang–Rhys factor counts the phonons in its relaxation. A barrier on the curves is the least classical energy at which the two states meet, with the carrier at its band's edge. Tunnelling or a crossing off the line can make a real activation energy far lower, and a repulsive centre's field adds to it. Marcus's is (released − λ)²/4λ, for the mean relaxation energy λ, where the two are within twofold. A capture is inverted if it releases more than the final charge's relaxation energy. Light's energies are vertical ones, between the level and that band's edge. They're given where they lie in the gap and both charges keep the carrier on the defect, and don't show that it glows. A width is at half height, for a Gaussian. It takes one vibration along the line for all those in the cell, and so is narrower than they would give wherever soft and stiff ones both take part. A cross-section is for direct capture by many phonons alone, into one final structure, and is the coefficient over √(3kT/m), with the density-of-states mass. It leaves out capture through excited or hydrogen-like states, other vibrations, Auger capture and light, so a real one can be far larger. The carrier is taken to be in its band, though many oxides trap holes by themselves. A host's atom between the sites, with an empty site beside it, has sometimes just swung aside by about 1 Å, with its bonds whole. A small v is a vacancy.", "notes_with_values_in_HSE06_unless_they_name_another_method": ["In this host HSE06 traps a hole with no defect, about 0.11 eV from its band's edge. So a defect binds one only by as much as its level is deeper than that.", "Some of these results are doubtful; see the notes after them."], "band_gap_eV": {"HSE06": 5.72, "DD-r²SCAN": 6.58, "HISS": 6.58, "r²SCAN": 4.59}, "level_above_valence_band_eV": {"HSE06": 0.83, "DD-r²SCAN": 1.23, "HISS": 1.22, "r²SCAN": 0.26}, "distance_between_the_minima_u½Å": {"HSE06": 3.36, "DD-r²SCAN": 3.44, "HISS": 3.65, "r²SCAN": 2.95}, "longest_move_of_an_atom_Å": {"HSE06": 0.23, "DD-r²SCAN": 0.24, "HISS": 0.25, "r²SCAN": 0.19}, "part_of_each_relaxation_energy_from_ions_beyond_the_cell_eV": 0.28, "states": [{"charge": 1, "net_spin_μB": 1, "structure_in_HSE06": "One O lies between the sites, with 1 O at 1.36 Å and 3 Hf at 2.26 to 2.80 Å. One O lies 0.88 Å from a 3-fold site of O, with 1 O at 1.45 Å and 3 Hf at 2.18 to 2.84 Å. Those two atoms are 3.74 Å apart.", "relaxation_is_a_rough_one_from_an_extended_curve_in": "HSE06, DD-r²SCAN and r²SCAN", "relaxation_energy_eV": {"HSE06": 1.15, "DD-r²SCAN": 1.23, "HISS": 1.35, "r²SCAN": 0.83}, "phonon_energy_meV": {"HSE06": 27, "DD-r²SCAN": 27, "HISS": 27, "r²SCAN": 25}, "Huang_Rhys_factor": {"HSE06": 35.0, "DD-r²SCAN": 38.0, "HISS": 42.0, "r²SCAN": 26.0}}, {"charge": 0, "net_spin_μB": 0, "structure_in_HSE06": "One O lies 0.89 Å from a 3-fold site of O, with 1 O at 1.45 Å and 3 Hf at 2.17 to 2.81 Å. One O lies 0.89 Å from a 3-fold site of O, with 1 O at 1.45 Å and 3 Hf at 2.17 to 2.81 Å. Those two atoms are 3.59 Å apart.", "relaxation_energy_eV": {"HSE06": 1.45, "DD-r²SCAN": 1.52, "HISS": 1.64, "r²SCAN": 1.18}, "phonon_energy_meV": {"HSE06": 29, "DD-r²SCAN": 30, "HISS": 30, "r²SCAN": 29}, "Huang_Rhys_factor": {"HSE06": 43.0, "DD-r²SCAN": 45.0, "HISS": 49.0, "r²SCAN": 34.0}}], "electron_capture": {"reaction": "O_i–O_i(+1) + e⁻ → O_i–O_i(0)", "centre": "attractive", "energy_released_eV": {"HSE06": 4.89, "DD-r²SCAN": 5.35, "HISS": 5.35, "r²SCAN": 4.33}, "Marcus's_barrier_eV": {"HSE06": 2.48, "DD-r²SCAN": "over 2.5", "HISS": 2.48, "r²SCAN": "over 2.5"}, "emitted_light_eV": {"HSE06": 3.44, "DD-r²SCAN": 3.84, "HISS": 3.71, "r²SCAN": 3.15}, "its_width_at_0_K_eV": {"HSE06": 0.58, "DD-r²SCAN": 0.59, "HISS": 0.6, "r²SCAN": 0.55}, "doubts_on_the_cross_section": "In HSE06 the capture releases over three times its relaxation energy, where one vibration gives far too little, and other routes usually take over. The coupling along the line is very weak, as it is where symmetry forbids it, so other vibrations, or a band just past the edge, may carry the capture. An attractive centre often captures much faster through its hydrogen-like states.", "direct_multiphonon_cross_section_at_300_K_cm²": {"HSE06": "under 1e-24", "DD-r²SCAN": "under 1e-24", "HISS": "under 1e-24", "r²SCAN": "under 1e-24"}, "in_HSE06": {"coupling_eV_per_u½Å": 0.0001, "coupling_taken_at": "O_i–O_i(+1)", "Sommerfeld_factor_at_300_K": 10.0}}, "hole_capture": {"reaction": "O_i–O_i(0) + h⁺ → O_i–O_i(+1)", "centre": "neutral", "energy_released_eV": {"HSE06": 0.83, "DD-r²SCAN": 1.23, "HISS": 1.22, "r²SCAN": 0.26}, "barrier_rests_on_an_extended_curve_in": "HSE06, DD-r²SCAN and r²SCAN", "barrier_on_the_curves_eV": {"HSE06": 0.03, "DD-r²SCAN": 0.0, "HISS": 0.0}, "Marcus's_barrier_eV": {"HSE06": 0.04, "DD-r²SCAN": 0.0, "HISS": 0.01, "r²SCAN": 0.14}, "absorbed_light_that_frees_the_carrier_eV": {"HSE06": 2.28, "DD-r²SCAN": 2.74, "HISS": 2.86, "r²SCAN": 1.43}, "doubts_on_the_cross_section": "A value over 1.4e-14 cm² passes what s-wave scattering allows at 300 K, so it only shows that the capture is very fast.", "direct_multiphonon_cross_section_at_300_K_cm²": {"HSE06": 1.6e-14, "DD-r²SCAN": 4.1e-14, "HISS": 4.1e-14, "r²SCAN": 5.3e-16}, "its_range_among_the_hybrids_in_decades": 0.4, "in_HSE06": {"coupling_eV_per_u½Å": 0.03, "coupling_taken_at": "O_i–O_i(+1)", "Sommerfeld_factor_at_300_K": 1.0, "coefficient_at_300_K_cm³_per_s": 1e-07, "cross_section_cm²": {"150 K": 2e-14, "450 K": 1.3e-14}, "its_activation_energy_near_300_K_eV": -0.01}}, "agreement_between_methods": {"the_level_lies": {"in the gap's lower half": "HSE06, DD-r²SCAN, HISS and r²SCAN"}, "the_lower_barrier_on_the_curves_is": {"the hole's": "HSE06, DD-r²SCAN, HISS and r²SCAN"}, "the_electron's_capture_is": {"inverted": "HSE06, DD-r²SCAN, HISS and r²SCAN"}, "the_hole's_capture_is": {"not inverted": "HSE06, DD-r²SCAN, HISS and r²SCAN"}, "range_of_λ_among_the_hybrids_as_percent_of_its_mean": 14}, "atoms_in_HSE06": {"orbital_that_takes_the_carrier": "By Löwdin's projections at x = 0.5 and one k-point, which can make like atoms differ, it has 41% on O2 (mostly p), 23% on O5 (mostly p) and 16% on O3 (mostly p), and 2% on the half of the atoms that is furthest from the defect.", "bonds_and_near_distances_that_change_most_Å_from_+1_to_0": ["O3–O5 3.04 → 3.35", "O2–O5 2.25 → 2.53", "Hf4–O2 2.382 → 2.194", "O2–Hf2 2.981 → 2.808", "Hf2–O3 2.313 → 2.175", "Hf5–O2 2.805 → 2.920", "Hf3–O2 2.265 → 2.171", "O2–O3 1.362 → 1.450"], "columns": "atom | place at x = 0, in Å from the defect's middle | move to x = 1, in Å | moments at x = 0 and 1, in μB | Bader charges likewise", "nearest_atoms": ["O1 | -0.78 -0.47 1.63 | -0.02 0.02 -0.01 | 0.00 0.00 | -0.73 -0.73", "O2 | 0.78 0.47 -1.63 | -0.02 -0.02 0.16 | 0.48 0.00 | -0.40 -0.73", "O3 | 0.21 1.09 -0.57 | 0.00 0.11 0.20 | 0.19 0.00 | -0.60 -0.75", "O4 | -0.28 -1.20 0.48 | 0.04 0.00 0.03 | 0.00 0.00 | -0.74 -0.75", "Hf1 | -1.71 -2.44 1.69 | 0.00 0.01 -0.01 | 0.00 0.00 | 2.77 2.77", "Hf2 | 1.26 0.21 1.30 | -0.01 0.03 -0.02 | 0.01 0.00 | 2.77 2.77", "O5 | 0.95 1.82 -3.42 | 0.06 0.08 -0.12 | 0.23 0.00 | -1.22 -1.35", "Hf3 | 1.75 2.51 -1.52 | -0.09 -0.09 -0.01 | 0.00 0.00 | 2.77 2.77", "Hf4 | -1.42 -0.30 -1.13 | 0.13 0.06 -0.01 | 0.00 0.00 | 2.76 2.77", "O6 | -0.17 -1.82 -1.76 | 0.00 -0.04 -0.01 | 0.02 0.00 | -1.32 -1.33", "O7 | 0.15 1.86 1.83 | -0.01 0.01 0.07 | 0.00 0.00 | -1.34 -1.33", "O8 | -1.05 -1.91 3.69 | 0.01 0.01 -0.01 | 0.00 0.00 | -1.35 -1.35", "O9 | 3.26 1.29 -2.47 | -0.01 -0.01 0.01 | 0.00 0.00 | -1.40 -1.41", "O10 | 2.68 1.35 0.15 | 0.04 -0.03 0.03 | 0.00 0.00 | -1.41 -1.41", "Hf5 | 2.10 0.20 -4.09 | -0.03 0.03 0.01 | 0.00 0.00 | 2.78 2.77"]}, "curves_in_HSE06": {"columns": "x | Q in u½Å | the cell's energy in eV above its own minimum, of O_i–O_i(+1) | of O_i–O_i(0). Brackets mark a point that the curve leaves out, as one charge's electrons are changing their state there or before it, and a dash one that wasn't obtained.", "points": ["-1.52 | -5.12 | 2.615 | 7.408", "-1.14 | -3.83 | 1.413 | 5.338", "-0.76 | -2.56 | 0.612 | 3.618", "-0.38 | -1.29 | 0.152 | 2.235", "0.00 | 0.00 | 0.000 | 1.166", "0.25 | 0.84 | 0.060 | 0.656", "0.50 | 1.68 | 0.231 | 0.292", "0.75 | 2.52 | 0.494 | 0.073", "1.00 | 3.36 | (0.753) | 0.000", "1.35 | 4.53 | (0.928) | 0.140", "1.72 | 5.77 | – | 0.600", "2.09 | 7.05 | – | 1.398", "2.50 | 8.40 | – | 2.593"]}, "host_crystal": {"primitive_cell_Å": ["5.1136 0.0000 -0.0068", "0.0000 5.1816 0.0000", "-0.8647 0.0000 5.2237"], "supercell_matrix": [[-1, 2, -1], [1, 2, 1], [2, -1, -1]], "nearest_image_Å": 12.4, "means_over_directions_in_r²SCAN": {"optical_permittivity": 4.55, "static_permittivity": 17.6, "mean_longitudinal_optical_phonon_meV": 83}, "masses_of_one_band_and_valley_in_HSE06": {"electron": {"density_of_states": 1.6, "harmonic_mean": 1.3}, "hole": {"density_of_states": 3.1, "harmonic_mean": 2.7}}}, "notes_on_the_results": {"notes_with_values_in_HSE06_unless_they_name_another_method": ["This O_i–O_i(+1) lies 0.37 eV above the lowest that was found at that charge, and so is metastable. The level between the two charges' lowest states is at 1.07 eV from the valence band's edge.", "This O_i–O_i(0) lies 0.14 eV above the lowest that was found at that charge, which is no longer the defect as it's named. The level between the two charges' lowest states is at 1.07 eV from the valence band's edge.", "In the search for starts this pair at 0 lay above its separated parts at every Fermi level, so there it isn't bound, and would last only while they can't move."]}, "run_times": ["HSE06 relaxation and search for lower electronic states in our DFT code, 4 runs (146 atoms): 33 to 44 s each on one H100.", "HSE06 in our DFT code: both charges' relaxations, the points of both curves, and the searches for lower electronic states (146 atoms): 233 s on one H100.", "HSE06 relaxation of the perfect supercell, and band edges in the primitive cell, in our DFT code (144 atoms): 19 s on one H200.", "HSE06 electron–phonon couplings with the band edges in our DFT code (146 atoms): 168 s on one H100.", "DD-r²SCAN in our DFT code: both charges' relaxations, the points of both curves, and the searches for lower electronic states (146 atoms): 289 s on one H100.", "DD-r²SCAN relaxation of the perfect supercell, and band edges in the primitive cell, in our DFT code (144 atoms): 17 s on one H200.", "HISS in our DFT code: both charges' relaxations, the points of both curves, and the searches for lower electronic states (146 atoms): 296 s on one H100.", "HISS relaxation of the perfect supercell, and band edges in the primitive cell, in our DFT code (144 atoms): 49 s on one H200.", "r²SCAN in our DFT code: both charges' relaxations, the points of both curves, and the searches for lower electronic states (146 atoms): 1,370 s on 32 vCPUs (AMD EPYC 9755).", "r²SCAN relaxation of the perfect supercell, and band edges in the primitive cell, in our DFT code (144 atoms): 20 s on 32 vCPUs (AMD EPYC)."]}